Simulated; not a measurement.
{"series": "About 3 foreign atoms per nm² between two crystals of MoSi2(110)", "what_changes": "their element", "about": "These values are gathered from the members' own records, and the series may have further members that aren't given here. A pair of members is compared in the methods that have both. The methods disagree on it if two put it in opposite orders, each by more than any stated margin, and it's otherwise too close to tell if one is within that margin. Signs are counted likewise. A percentage is null where the mean size is within the margin. Agreement between methods doesn't show that they're right.", "quantities": [{"quantity": "the specific resistance at 300 K, in fΩ m²", "methods_and_checks": ["Landauer transmission at zero bias between perfect leads, by plane-wave DFT, with every method on one structure. The value is 1/G − (1/G₁ + 1/G₂)/2, where G₁ and G₂ are the ballistic conductances of the two leads alone. A join with foreign atoms is in the lowest form that was found with the conductors' faces free to rearrange, and not as a process would leave it. Leads of one conductor are aligned or twinned, so their clean join has no ordinary grain boundary and little or no resistance, whereas two conductors' has its own. Its values can differ twofold between nearly tied forms, or between repeats. This method missed its lab check. On sharp joins of 27 pairs of elemental metals, the main method differed from the resistances measured in cold, mostly sputtered multilayers by a factor of 1.8 on average, with 16 too high, and several off by over threefold. A magnet counted by a quarter of the sum of its two spins' resistances. Without the 4 pairs that mix most in those samples the mean factor was 1.6. Where two pairs' measurements differ by over 75%, it ordered them rightly 83% of the time. Through a layer of h-BN it was many orders of magnitude under the one measurement, whose transferred sheet may not have been in clean contact. We found no usable measurement for a conducting liner, a residue or a compound's join."], "members": [{"member": "C", "note": "It has 2.8 per nm². From the bottom up, the repeat's layers of atoms around the C are 8 Si + 4 Mo / 8 Si + 4 Mo / 2 C / 8 Si + 4 Mo / 8 Si + 4 Mo, with 2.3, 1.2, 1.2 and 2.3 Å between their mean heights. Those foreign atoms have 1 bond to each other. The plane there that the fewest bonds between the leads' atoms cross has 75% as many as in the lower crystal, counting a bond as fading from 2.68 to 3.0 Å. In r²SCAN, PBEsol and LAK: a crystal has few channels. Other forms, in r²SCAN: 21.3 (0.14 J/m² higher).", "r²SCAN": 3.89, "PBEsol": 3.41, "LAK": 4.84}, {"member": "Cl", "note": "It has 2.8 per nm². From the bottom up, the repeat's layers of atoms around the Cl are 8 Si + 4 Mo / 6 Si + 3 Mo + 2 Cl / 8 Si + 4 Mo, with 2.3 and 2.3 Å between their mean heights. The plane there that the fewest bonds between the leads' atoms cross has 75% as many as in the lower crystal, counting a bond as fading from 2.68 to 3.0 Å. In r²SCAN, PBEsol and LAK: a crystal has few channels. Other forms, in r²SCAN: 9.43 (0.00 J/m² higher) and 5.76 (0.09 J/m² higher).", "r²SCAN": 9.46, "PBEsol": 10.8, "LAK": 8.68}, {"member": "F", "note": "It has 2.8 per nm². From the bottom up, the repeat's layers of atoms around the F are 8 Si + 4 Mo / 6 Si + 3 Mo + 2 F / 8 Si + 4 Mo, with 2.2 and 2.2 Å between their mean heights. The plane there that the fewest bonds between the leads' atoms cross has 75% as many as in the lower crystal, counting a bond as fading from 2.68 to 3.0 Å. r²SCAN's resistance is with spin, and with moments of up to 0.7 μB at or near the join. Without spin the same structure has 15.6 fΩ m² (76% less). PBEsol and LDA kept moments too, so the value without spin needn't be the truer one. In r²SCAN, PBEsol and LDA: a crystal has few channels. In LDA: some or all of the moments that the run started with faded. The largest moment between the leads is 0.7 μB in r²SCAN, 0.4 μB in PBEsol and 0.2 μB in LDA. Other forms, in r²SCAN: 13 (0.02 J/m² higher, and with no moments) and 13.4 (0.04 J/m² higher, and with no moments).", "r²SCAN": 65.5, "PBEsol": 28.9, "LDA": 17.5}, {"member": "N", "note": "It has 2.8 per nm². From the bottom up, the repeat's layers of atoms around the N are 8 Si + 4 Mo / 8 Si + 4 Mo / 1 N / 1 N / 8 Si + 4 Mo / 8 Si + 4 Mo, with 2.3, 0.9, 0.5, 0.9 and 2.3 Å between their mean heights. The plane there that the fewest bonds between the leads' atoms cross has 85% as many as in the lower crystal, counting a bond as fading from 2.68 to 3.0 Å. In r²SCAN, PBEsol and LAK: a crystal has few channels. Other forms, in r²SCAN: 7.35 (0.05 J/m² higher) and 7.49 (0.06 J/m² higher).", "r²SCAN": 2.55, "PBEsol": 2.58, "LAK": 3.37}, {"member": "O", "note": "It has 2.8 per nm². From the bottom up, the repeat's layers of atoms around the O are 8 Si + 4 Mo / 8 Si + 4 Mo / 1 O / 1 O / 8 Si + 4 Mo / 8 Si + 4 Mo, with 2.3, 1.2, 0.5, 0.6 and 2.3 Å between their mean heights. The plane there that the fewest bonds between the leads' atoms cross has 80% as many as in the lower crystal, counting a bond as fading from 2.68 to 3.0 Å. In r²SCAN, PBEsol and LAK: a crystal has few channels. Other forms, in r²SCAN: 17.5 (0.14 J/m² higher).", "r²SCAN": 2.56, "PBEsol": 2.57, "LAK": 3.1}], "agreement": {"margin": 0.02, "all methods": {"on_each_member's_sign": {"agree": 5, "disagree": 0}, "on_each_pair's_order": {"agree": 9, "disagree": 0, "too_close_to_tell": 1}}, "PBEsol against r²SCAN": {"on_each_member's_sign": {"agree": 5, "disagree": 0}, "on_each_pair's_order": {"agree": 9, "disagree": 0, "too_close_to_tell": 1}, "mean_difference": -7.14, "mean_absolute_difference_as_percent_of_the_mean_size": 45.8, "mean_absolute_difference_in_changes_between_members_as_percent_of_their_mean_size": 57.5}, "LAK against r²SCAN": {"on_each_member's_sign": {"agree": 4, "disagree": 0}, "on_each_pair's_order": {"agree": 5, "disagree": 0, "too_close_to_tell": 1}, "mean_difference": 0.382, "mean_absolute_difference_as_percent_of_the_mean_size": 16.7, "mean_absolute_difference_in_changes_between_members_as_percent_of_their_mean_size": 24.8}}}, {"quantity": "the least work of separation that was found, with the foreign atoms free to take either face, in J/m²", "methods_and_checks": ["Plane-wave DFT, at 0 K, with the other methods as single points. A join with foreign atoms is in the lowest form that was found with the conductors' faces free to rearrange, and not as a process would leave it. Leads of one conductor are aligned or twinned, so their clean join has no ordinary grain boundary and little or no resistance, whereas two conductors' has its own. Its values can differ twofold between nearly tied forms, or between repeats. The work of separation is the least that was found for a cut at the join, with the foreign atoms free to take any place on either face, so a fast crack may need more. The leads' atoms only relax after each such move, though that can rebuild a face. None comes from or goes to the bulk on parting, so the faces keep any vacancies of the join. Works of adhesion missed our lab check, on 12 similar pairs, nearly all with Cu. Clean cells at 0 K differed from the measurements, most of which were made hot, by 99% of their size on average (10 too high)."], "members": [{"member": "C", "note": "It has 2.8 per nm². From the bottom up, the repeat's layers of atoms around the C are 8 Si + 4 Mo / 8 Si + 4 Mo / 2 C / 8 Si + 4 Mo / 8 Si + 4 Mo, with 2.3, 1.2, 1.2 and 2.3 Å between their mean heights. Those foreign atoms have 1 bond to each other. The plane there that the fewest bonds between the leads' atoms cross has 75% as many as in the lower crystal, counting a bond as fading from 2.68 to 3.0 Å.", "r²SCAN": 3.21, "PBEsol": 3.67, "RPBE": 2.82}, {"member": "Cl", "note": "It has 2.8 per nm². From the bottom up, the repeat's layers of atoms around the Cl are 8 Si + 4 Mo / 6 Si + 3 Mo + 2 Cl / 8 Si + 4 Mo, with 2.3 and 2.3 Å between their mean heights. The plane there that the fewest bonds between the leads' atoms cross has 75% as many as in the lower crystal, counting a bond as fading from 2.68 to 3.0 Å. On parting, 1 Si of the leads moved by over 1 Å (up to 2.8), and the work includes whatever that rebuilding gains.", "r²SCAN": 2.53, "PBEsol": 3.0, "RPBE": 2.05}, {"member": "F", "note": "It has 2.8 per nm². From the bottom up, the repeat's layers of atoms around the F are 8 Si + 4 Mo / 6 Si + 3 Mo + 2 F / 8 Si + 4 Mo, with 2.2 and 2.2 Å between their mean heights. The plane there that the fewest bonds between the leads' atoms cross has 75% as many as in the lower crystal, counting a bond as fading from 2.68 to 3.0 Å. On parting, 2 Si of the leads moved by over 1 Å (up to 3.2), and the work includes whatever that rebuilding gains.", "r²SCAN": 3.05, "PBEsol": 3.36, "RPBE": 2.51}, {"member": "N", "note": "It has 2.8 per nm². From the bottom up, the repeat's layers of atoms around the N are 8 Si + 4 Mo / 8 Si + 4 Mo / 1 N / 1 N / 8 Si + 4 Mo / 8 Si + 4 Mo, with 2.3, 0.9, 0.5, 0.9 and 2.3 Å between their mean heights. The plane there that the fewest bonds between the leads' atoms cross has 85% as many as in the lower crystal, counting a bond as fading from 2.68 to 3.0 Å.", "r²SCAN": 2.68, "PBEsol": 3.12, "RPBE": 2.28}, {"member": "O", "note": "It has 2.8 per nm². From the bottom up, the repeat's layers of atoms around the O are 8 Si + 4 Mo / 8 Si + 4 Mo / 1 O / 1 O / 8 Si + 4 Mo / 8 Si + 4 Mo, with 2.3, 1.2, 0.5, 0.6 and 2.3 Å between their mean heights. The plane there that the fewest bonds between the leads' atoms cross has 80% as many as in the lower crystal, counting a bond as fading from 2.68 to 3.0 Å.", "r²SCAN": 2.78, "PBEsol": 3.14, "RPBE": 2.3}], "agreement": {"margin": 0.05, "all methods": {"on_each_member's_sign": {"agree": 5, "disagree": 0}, "on_each_pair's_order": {"agree": 9, "disagree": 0, "too_close_to_tell": 1}}, "PBEsol against r²SCAN": {"on_each_member's_sign": {"agree": 5, "disagree": 0}, "on_each_pair's_order": {"agree": 9, "disagree": 0, "too_close_to_tell": 1}, "mean_difference": 0.408, "mean_absolute_difference_as_percent_of_the_mean_size": 14.3, "mean_absolute_difference_in_changes_between_members_as_percent_of_their_mean_size": 24.3}, "RPBE against r²SCAN": {"on_each_member's_sign": {"agree": 5, "disagree": 0}, "on_each_pair's_order": {"agree": 9, "disagree": 0, "too_close_to_tell": 1}, "mean_difference": -0.458, "mean_absolute_difference_as_percent_of_the_mean_size": 16.1, "mean_absolute_difference_in_changes_between_members_as_percent_of_their_mean_size": 22.0}}}]}